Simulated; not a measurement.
{"formula": "NaAg2Br3", "space_group": "I4/mmm", "property": "spin–orbit splittings at the band edges", "method": {"name": "r²SCAN with spin–orbit coupling", "program": "dft", "known_error": "In our tests on 11 semiconductors with no atom heavier than tellurium, r²SCAN's split-off energies were typically 5% under the measured ones (in Carrier and Wei, arXiv:cond-mat/0403409), while its gaps are usually too narrow, and its spin splittings have had only one test against measurement (Sakano et al., arXiv:1205.3005)."}, "notes": ["The bands, and so the gap, were made self-consistent with spin–orbit coupling, with no atom moved.", "The crystal has an inversion, which with time reversal keeps every level twofold, so no band's spins are split.", "Coordinates of k are in the reciprocal axes of the conventional cell.", "The remaining notes are on the crystal's structure and ground state.", "r²SCAN+rVV10 puts Cu's and Ag's filled d levels too high, so such a compound's gap is typically 1 to 2 eV too narrow, and can close."], "structure": {"cell": {"a": 4.085, "c": 17.342}, "sites": [["Na", "2a", 0, 0, 0], ["Ag", "4e", 0, 0, 0.3341], ["Br", "2b", 0, 0, 0.5], ["Br", "4e", 0, 0, 0.169]], "relaxed_in": "r²SCAN+rVV10", "starting_structure": "a calculated one from the Alexandria database"}, "values": {"r²SCAN_gap_without_the_coupling_eV": 1.71, "r²SCAN_gap_with_the_coupling_eV": 1.69, "valence_top_at": "near k = (0.48, 0, 0.65)", "conduction_bottom_at": "Γ", "valence_spin_splitting_meV": 0, "valence_spin_splitting_coefficient_α_eV_Å": 0, "conduction_spin_splitting_meV": 0, "conduction_spin_splitting_coefficient_α_eV_Å": 0}, "ground_state": {"method": "r²SCAN+rVV10", "program": "dft", "energy_above_hull_meV_per_atom": 7, "magnetic_order": "none"}, "notes_on_the_results": {"notes": ["Without the coupling, neither edge is a threefold level that lies clear of the other bands, so no split-off energy is given.", "The remaining notes are on the crystal's structure and ground state.", "The crystal's relaxation began in space group Imm2 with 6 atoms in the primitive cell, and ended within 0.03 Å of the higher symmetry of space group I4/mmm."]}, "run_times": {"this_property": ["r²SCAN single point, 2 runs (6 atoms): 7 s (64 k-points) and 18 s (243 k-points) on 4 vCPUs (Intel Xeon).", "r²SCAN single point with band energies, 6 runs (6 atoms, 64 k-points): from 8 s (bands at 14 k-points) to 20 s (bands at 94 k-points) on 4 vCPUs (Intel Xeon), summing to 75 s.", "r²SCAN+SOC single point with band energies (6 atoms, 64 k-points, with a search for the band edges over many further k-points): 10 s on 16 vCPUs (Intel Xeon).", "Together these used 9.3 vCPU-minutes."]}}